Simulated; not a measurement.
{"formula": "C8H16Cu4I4S4", "space_group": "P4/n", "property": "band gap under pressure", "method": {"name": "r²SCAN+rVV10, from cells of slightly less and more volume with the shape and atoms relaxed, at 0 K", "program": "dft", "known_error": "In our tests of r²SCAN on nine mostly stiff crystals without moments, the gap's dE/d ln V was on average 1.0 eV from the measured one and its dE/dP 7 meV per GPa, though a soft crystal's error per GPa can be many times that."}, "notes": ["Its molecules, chains or layers are only weakly bound to one another, so the modulus, and any slope per GPa, is rough.", "The slopes leave out spin–orbit coupling, which can change them.", "The remaining notes are on the crystal's structure and ground state.", "r²SCAN binds monovalent Cu in halides too weakly against divalent Cu and the metal, by 0.3 to 0.5 eV for each Cu atom in our tests against measurement. So it makes the real CuCl, CuBr and CuI unstable, and halides with less Cu too stable.", "r²SCAN+rVV10 puts Cu's and Ag's filled d levels too high, so such a compound's gap is typically 0.6 to 1.1 eV too narrow, and can close."], "values": {"gap_slope_with_pressure_meV_per_GPa": -207, "gap_slope_with_log_volume_eV": 3.04, "least_direct_gap_slope_with_log_volume_eV": 3.03, "hydrostatic_bulk_modulus_GPa": 14.7}, "structure": {"origin_choice": 2, "cell": {"a": 11.114, "c": 8.095}, "sites": [["Cu", "8g", 0.1366, 0.7265, 0.1103], ["C", "8g", 0.0583, 0.3455, 0.5996], ["C", "8g", 0.0853, 0.1152, 0.7409], ["H", "8g", -0.006, 0.4013, 0.5323], ["H", "8g", 0.047, 0.4632, 0.8116], ["H", "8g", 0.124, 0.3134, 0.5094], ["H", "8g", 0.1425, 0.1637, 0.828], ["S", "8g", 0.0309, 0.7832, 0.3347], ["I", "8g", 0.0206, 0.7636, 0.8365]], "relaxed_in": "r²SCAN+rVV10", "starting_structure": "a measured one from the Crystallography Open Database"}, "ground_state": {"method": "r²SCAN+rVV10", "program": "dft", "energy_above_hull_meV_per_atom": 51, "band_gap_eV": 1.73, "band_gap_with_spin_orbit_eV": 1.7, "magnetic_order": "none"}, "notes_on_the_results": {"notes": ["With 2% less and more volume (steps of 0.02 in ln V), and the shape and atoms relaxed, the pressure changes by +0.32 and −0.27 GPa, which is a bulk modulus of 14.7 GPa. Each 1% of volume changes a by 0.31% and c by 0.37%.", "The r²SCAN+rVV10 gap changes by −60 meV when squeezed and by +62 meV when stretched, so dE/d ln V is 3.04 eV and dE/dP is −206.6 meV per GPa.", "The least direct gap changes by −60 meV when squeezed and by +62 meV when stretched, so its dE/d ln V is 3.03 eV and its dE/dP is −205.6 meV per GPa.", "The remaining notes are on the crystal's structure and ground state.", "Its volume ends 5% smaller than in the measured structure from which it began. The calculation leaves out thermal and zero-point expansion."]}, "run_times": {"this_property": ["r²SCAN+rVV10 relaxation in a fixed cell, 5 runs (72 atoms, 54 k-points): from 26 s (2 steps) to 1.9 min (7 steps) on 16 vCPUs (Intel Xeon), summing to 5.7 min.", "r²SCAN+rVV10 single point with band energies, 3 runs (72 atoms, 8 k-points, bands at 16 k-points): 15 to 45 s each on 16 vCPUs (Intel Xeon), summing to 95 s.", "Together these used 1.9 vCPU-hours."]}}